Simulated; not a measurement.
{"formula": "La3RhSn2", "space_group": "Pnma", "property": "electric field gradients and quadrupole couplings", "method": {"name": "r²SCAN", "program": "dft", "known_error": "In our tests on 74 crystals, 83 quadrupole couplings of various elements lay typically 10% from the measured ones, and within 25% four times in five, though small ones can be far off."}, "notes": ["The gradients are for atoms at rest. Vzz is the tensor's principal value of largest size. A coupling is the size of eQVzz/h, for the isotope's tabulated quadrupole moment Q (Stone, IAEA, INDC(NDS)-0833, 2021). A site's number counts its element's sites in the structure's order.", "Spin–orbit coupling is left out, which can move the gradients at and beside Sn. In our tests it moved some heavy elements' by next to nothing, and Bi's in Bi₂Se₃ by over half."], "caution": "Some of these results are doubtful; see the notes after them.", "structure": {"cell": {"a": 12.971, "b": 4.693, "c": 11.86}, "sites": [["La", "4c", 0.0567, 0.25, 0.1256], ["La", "4c", 0.2385, 0.25, 0.7956], ["La", "4c", 0.3823, 0.25, 0.0477], ["Rh", "4c", 0.1209, 0.25, 0.3567], ["Sn", "4c", 0.3005, 0.25, 0.4953], ["Sn", "4c", 0.4949, 0.25, 0.8056]], "relaxed_in": "r²SCAN", "starting_structure": "a calculated one from the Alexandria database"}, "values": {"sites": {"La1": {"Vzz_1e21_V_per_m2": 9.18, "asymmetry": 0.28, "Vzz_axis": "at 32° to its shortest bond (to Rh)", "isotope": "139La", "quadrupole_coupling_size_MHz": 45.7, "highest_NQR_line_MHz": 9.72}, "La2": {"Vzz_1e21_V_per_m2": -10.1, "asymmetry": 0.15, "Vzz_axis": "along a (towards a neighbouring Sn)", "isotope": "139La", "quadrupole_coupling_size_MHz": 50.4, "highest_NQR_line_MHz": 10.8}, "La3": {"Vzz_1e21_V_per_m2": 14.3, "asymmetry": 0.3, "Vzz_axis": "towards a neighbouring Sn", "isotope": "139La", "quadrupole_coupling_size_MHz": 71.1, "highest_NQR_line_MHz": 15.1}, "Rh": {"Vzz_1e21_V_per_m2": 20.7, "asymmetry": 0.29}, "Sn1": {"Vzz_1e21_V_per_m2": -6.21, "asymmetry": 0.93}, "Sn2": {"Vzz_1e21_V_per_m2": 5.59, "asymmetry": 0.46}}}, "ground_state": {"method": "r²SCAN", "program": "dft", "energy_above_hull_meV_per_atom": 0, "magnetic_order": "none"}, "notes_on_the_results": {"notes": ["At Rh, Sn1 and Sn2, a coarser mesh of k-points may change the gradient by up to a quarter, or by 0.04 × 10²¹ V/m² where it is small.", "Where the asymmetry is near 1, Vzz's sign and axis say little.", "The remaining notes are on the crystal's structure and ground state.", "The ground state's bands, in r²SCAN, touch or overlap only slightly, and that functional can close a real gap."]}, "run_times": {"this_property": ["r²SCAN single point with electric field gradients, 2 runs (24 atoms): 20 s (126 k-points) and 60 s (264 k-points) on 16 vCPUs."]}}